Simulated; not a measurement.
{"property": "core-level binding energies and their shifts (XPS)", "surface": "hydroxylated α-Al₂O₃(0001), with 15.3 bridging OH per nm²", "species": "What this step leaves on the surface.", "step": "Co-reactant's ligand exchange, on hydroxylated α-Al₂O₃(0001), with 15.3 bridging OH per nm²: first Hf(NEtMe)₄ binds at O–H and loses NEtMe as HNEtMe; and in this step H₂O replaces the grafted group's NEtMe with OH, releasing HNEtMe", "equation": "O–Hf(NEtMe)₃* + H₂O → O–Hf(NEtMe)₂(OH)* + HNEtMe", "notation": "A star marks what is bound to the surface. The atoms before a grafted atom count the surface's hydrogens that its ligands have taken, and it may be bonded to more. NEtMe is ethylmethylamido.", "molecules": ["Hf(NEtMe)₄, tetrakis(ethylmethylamido)hafnium (TEMAH)", "H₂O, water", "HNEtMe, ethylmethylamine"], "structure_from": "r²SCAN+rVV10 in our DFT code relaxed it, after a search with a learned potential. In that functional the step's energy is -0.81 eV, where a negative one is downhill. That doesn't show that the step occurs, and the product may have lower forms.", "series": ["Core levels after a step on several surfaces: first Hf(NEtMe)₄ binds at X–H and loses NEtMe as HNEtMe; and in this step H₂O replaces the grafted group's NEtMe with OH, releasing HNEtMe, changing the surface", "Core levels after a step on hydroxylated α-Al₂O₃(0001), with 15.3 bridging OH per nm²: first M(NEtMe)₄ binds at O–H and loses NEtMe as HNEtMe; and in this step H₂O replaces the grafted group's NEtMe with OH, releasing HNEtMe, changing the central atom M", "Core levels after a step on hydroxylated α-Al₂O₃(0001), with 15.3 bridging OH per nm²: first HfL₄ binds at O–H and loses L as HL; and in this step H₂O replaces the grafted group's L with OH, releasing HL, changing the ligand L"], "slab": "The slab was cut from the bulk crystal, with 4 Al–O₃–Al layers, of which the lowest is held. Each outer Al was replaced by three H. Its back is bare and relaxed. Here its cell has 49 Al, 85 O, 37 H, Hf, 6 C and 2 N in all, on 1.37 nm², which makes 0.73 of the added species per nm².", "definition": "A binding energy is the energy that takes one electron out of that atom's core shell, with the other electrons relaxed and the nuclei held, as in the main line of an X-ray photoelectron spectrum (XPS). It counts from the clean face's vacuum level, with the substrate's own lines held where they are on the clean face, as spectra are aligned in practice. A measured spectrum counts from the sample's Fermi level, and so lies several eV lower, so it's the distances between the lines here, the substrate's included, that compare with one. A shift is this line less the other, so that a positive one is a higher binding energy. Its initial-state part is the change in the depth of the shell's Kohn–Sham level without a hole, and its final-state part is the rest, which is negative where the hole is better screened. Satellites, multiplets and vibrations are left out.", "method": "Plane-wave PAW DFT in VASP 6.6.1, in r²SCAN, HSE06 and PBEsol, all on that one structure, with a cutoff of 450 eV, real-space projectors, Gaussian smearing of 0.05 eV, the Γ point, and the Coulomb kernel cut off across the vacuum. The PAW files are Al_GW, O, H, Hf_sv_GW, C and N_GW. Each energy is the difference of two self-consistent total energies, with and without the hole (ΔSCF). The hole is spherical and has no spin, and the rest of the core is frozen. The runs have no spin. The electron leaves the slab. Our own classical correction turns the thin slab, with a hole in every cell, into a thick solid with one hole. It treats the hole as a charge in a layered dielectric (after Komsa and Pasquarello, Phys. Rev. Lett. 110, 095505, 2013), whose permittivity is the slab's own answer to a field in r²SCAN. With a hole the bands' fillings are held, with few or no empty bands, so VASP's warnings of too few bands and of their order are expected. The energy is minimised until a step gains under 3 meV, or for at most 16 steps (twice, if those still gain over 30), in PBEsol from the ground state's orbitals, and then in each other functional from the last one's. That aims at the state which grows out of the ground state, though where the hole pulls an empty level down, electrons can drift into it. Charges are Bader's, from critic2, and count the hole's own. They're only a rough guide to a shift, since a hole makes its atom's basin swell, and the border between two atoms of one element moves easily. So a species' gain of Bader electrons overstates what the hole draws from the slab, most of all where its atom is bonded to the surface. A bond here is a distance within about 0.4 Å of the sum of two covalent radii.", "scale": "The calculation gives only differences, so each functional is made to match one measured line of each element, which no shift depends on: Hf 4f7/2 at 14.2 eV from the Fermi level in hafnium (as given by the X-Ray Data Booklet), with HSE06 made to match r²SCAN on HfCl4 gas instead; O 1s at 539.9 eV in H2O gas (as given by Ozaki et al., 2016); N 1s at 405.52 eV in NH3 gas (as given by Jana and Herbert, 2023); C 1s at 290.84 eV in CH4 gas (as given by Wang and Chong, 2025); Al 2p3/2 at 72.7 eV from the Fermi level in aluminium (as given by Preobrajenski et al., 2021), with HSE06 made to match r²SCAN on AlCl3 gas instead. ", "known_errors": "Our lab check was on OH, water and small molecules on oxides, half of them on TiO₂. r²SCAN missed 14 measured shifts between two lines of one element in one sample by 0.30 eV on average, or 11% of their mean size (HSE06 by 0.31 eV and PBEsol by 0.29 eV), and by 1.1 at most, and had the right sign in 14 of the 14 of 0.2 eV or more. It missed 4 distances between lines of unlike elements by 0.34 eV on average, or 0.16% (HSE06 by 0.26 eV and PBEsol by 0.53 eV), and by 0.5 at most. That met our own marks. It had no case like this one, with such a species on this sort of substrate, so these values' errors may be larger. A transition metal's own line in a compound is less sure: r²SCAN missed 6 measured shifts of Ti, Cr, Fe and Co between gases by 0.45 eV on average, or 18% (HSE06 by 0.30 eV). The scale of Hf and Al is set in a metallic crystal, and carries over to other materials less well. On such scales r²SCAN's binding energies of gases were off from measurements by -0.1 to +0.1 eV for Sn, -1.2 to -0.3 eV for Ti, -1.1 to -0.3 eV for Cr, +0.3 to +0.4 eV for Fe and +0.2 to +0.9 eV for Co (at most 0.3%), and no other element was tested. A distance between such a line and another element's has that error too, and shifts between like compounds should be surer. On the molecules by which we chose the PAW files, r²SCAN's shifts differed on average from those of all-electron PySCF, whose whole core relaxes, by 0.04 eV for Hf (2%; 3 molecules; 0.25 eV in the final-state part alone), 0.03 eV for O (2%; 8 molecules; 0.05 eV in the final-state part alone), 0.04 eV for N (1%; 8 molecules; 0.02 eV in the final-state part alone), 0.05 eV for C (1%; 10 molecules; 0.03 eV in the final-state part alone) and 0.15 eV for Al (6%; 6 molecules; 0.09 eV in the final-state part alone). In tests on a few insulators and semiconductors, a line moved by 0.03 eV on average and 0.16 at most with the holes twice as far apart, at the same coverage (21 holes, in PBEsol); by 0.03 eV on average and 0.10 at most with a thicker slab (9 holes, in PBEsol); by 0.01 eV on average and 0.08 at most with a finer k-mesh (15 holes, in PBEsol); by 0.03 eV on average and 0.13 at most with a cutoff of 600 eV and exact projectors (9 holes, in r²SCAN). Between our thin slabs of one compound, the distance of the substrate's own lines from each other varies by up to about 0.4 eV (0.7 in SrTiO₃). No shift of a surface species from a free molecule was checked against measurements, and such a one also has the error of the face's vacuum level. The lines are for this coverage, and include the field of the species in the other cells. In three PBEsol tests outside metals, a quarter of the coverage moved a line by 0.14 to 0.37 eV, or 14 to 27% of the species' change to the vacuum level. A line also depends on its structure: bonds 0.02 Å shorter moved one molecule's Hf 4f by 0.22 eV.", "substrate": {"about": "Its own lines are of a hole on one atom near the clean slab's middle, which is only 4 Å under its outermost atoms, moved by their initial-state shifts to the mean of that element's atoms there.", "binding_energy_eV": {"Al 2p3/2": {"r²SCAN": 77.52, "HSE06": 77.42, "PBEsol": 77.28}, "O 1s": {"r²SCAN": 534.24, "HSE06": 534.16, "PBEsol": 534.34}}, "standard_deviation_of_those_atoms'_levels_in_r²SCAN_eV": {"Al": 0.13, "O": 0.04}, "electronic_permittivity_in_the_slab's_middle_in_r²SCAN": 3.2, "change_of_the_vacuum_level_from_the_clean_face's_in_r²SCAN_eV": 0.49}, "lines": [{"line": "Hf 4f7/2", "atom": "Hf1", "which_is": "Hf in C6H17HfN2O, bonded to O and 2 N, and to 3 O of the surface", "atoms_like_it_with_itself": 1, "bond_lengths_ang": {"O": [2.05], "N": [2.05, 2.09], "surface O": [2.05, 2.3, 2.34]}, "height_over_the_clean_face's_outermost_heavy_atom_ang": 1.7, "binding_energy_eV": {"r²SCAN": 19.52, "HSE06": 19.49, "PBEsol": 19.2}, "shifts": [{"from": "free Hf(NEtMe)4's Hf bonded to 4 N", "eV": {"r²SCAN": -0.62, "HSE06": -0.64, "PBEsol": -0.66}, "initial-state_part_in_r²SCAN_eV": -0.17, "final-state_part_in_r²SCAN_eV": -0.45}], "in_r²SCAN": {"bader_charge_without_and_with_the_hole_e": [2.54, 2.61], "species'_gain_of_bader_electrons_with_the_hole": 0.29, "correction_for_the_hole's_images_already_included_eV": 2.5}}, {"line": "O 1s", "atom": "O2", "which_is": "O in C6H17HfN2O, bonded to H and Hf", "atoms_like_it_with_itself": 1, "bond_lengths_ang": {"H": [0.96], "Hf": [2.05]}, "hydrogen_bonds": ["accepted from O, 2.00 Å from the H"], "height_over_the_clean_face's_outermost_heavy_atom_ang": 2.3, "binding_energy_eV": {"r²SCAN": 535.14, "HSE06": 535.07, "PBEsol": 535.19}, "shifts": [{"from": "the substrate's own line", "eV": {"r²SCAN": 0.9, "HSE06": 0.92, "PBEsol": 0.85}, "initial-state_part_in_r²SCAN_eV": 0.43, "final-state_part_in_r²SCAN_eV": 0.47}, {"from": "free H2O's O bonded to 2 H", "eV": {"r²SCAN": -4.76, "HSE06": -4.83, "PBEsol": -4.71}, "initial-state_part_in_r²SCAN_eV": -1.89, "final-state_part_in_r²SCAN_eV": -2.87}], "in_r²SCAN": {"bader_charge_without_and_with_the_hole_e": [-1.31, -0.79], "species'_gain_of_bader_electrons_with_the_hole": 0.16, "correction_for_the_hole's_images_already_included_eV": 2.51}}, {"line": "N 1s", "atom": "N3", "which_is": "N in C6H17HfN2O, bonded to 2 C and Hf", "atoms_like_it_with_itself": 2, "bond_lengths_ang": {"C": [1.44, 1.45], "Hf": [2.05]}, "height_over_the_clean_face's_outermost_heavy_atom_ang": 2.8, "binding_energy_eV": {"r²SCAN": 401.42, "HSE06": 401.42, "PBEsol": 401.6}, "shifts": [{"from": "free Hf(NEtMe)4's N bonded to 2 C and Hf", "eV": {"r²SCAN": -1.34, "HSE06": -1.39, "PBEsol": -1.34}, "initial-state_part_in_r²SCAN_eV": -0.76, "final-state_part_in_r²SCAN_eV": -0.58}], "in_r²SCAN": {"bader_charge_without_and_with_the_hole_e": [-1.29, -1.2], "species'_gain_of_bader_electrons_with_the_hole": 0.15, "correction_for_the_hole's_images_already_included_eV": 2.56}}, {"line": "C 1s", "atom": "C4", "which_is": "C in C6H17HfN2O, bonded to 3 H and N", "atoms_like_it_with_itself": 2, "bond_lengths_ang": {"H": [1.09, 1.1, 1.1], "N": [1.45]}, "height_over_the_clean_face's_outermost_heavy_atom_ang": 2.8, "binding_energy_eV": {"r²SCAN": 289.48, "HSE06": 289.49, "PBEsol": 289.46}, "shifts": [{"from": "free Hf(NEtMe)4's C bonded to 3 H and N (the mean of 4 such atoms, at 290.79 eV in r²SCAN, which lie from 290.73 to 290.92)", "eV": {"r²SCAN": -1.31, "HSE06": -1.32, "PBEsol": -1.31}, "initial-state_part_in_r²SCAN_eV": -0.62, "final-state_part_in_r²SCAN_eV": -0.69}], "in_r²SCAN": {"bader_charge_without_and_with_the_hole_e": [0.42, -0.74], "species'_gain_of_bader_electrons_with_the_hole": 0.11, "range_of_the_like_atoms'_initial-state_shifts_from_this_one_eV": [0.0, 0.1], "correction_for_the_hole's_images_already_included_eV": 2.56}}, {"line": "C 1s", "atom": "C5", "which_is": "C in C6H17HfN2O, bonded to 2 H, N and C", "atoms_like_it_with_itself": 2, "bond_lengths_ang": {"H": [1.09, 1.1], "N": [1.46], "C": [1.53]}, "height_over_the_clean_face's_outermost_heavy_atom_ang": 3.7, "binding_energy_eV": {"r²SCAN": 289.49, "HSE06": 289.51, "PBEsol": 289.52}, "shifts": [{"from": "free Hf(NEtMe)4's C bonded to 2 H, N and C", "eV": {"r²SCAN": -1.33, "HSE06": -1.35, "PBEsol": -1.32}, "initial-state_part_in_r²SCAN_eV": -0.65, "final-state_part_in_r²SCAN_eV": -0.68}], "in_r²SCAN": {"bader_charge_without_and_with_the_hole_e": [0.41, -0.72], "species'_gain_of_bader_electrons_with_the_hole": 0.11, "correction_for_the_hole's_images_already_included_eV": 2.65}}, {"line": "C 1s", "atom": "C6", "which_is": "C in C6H17HfN2O, bonded to 3 H and C", "atoms_like_it_with_itself": 2, "bond_lengths_ang": {"H": [1.09, 1.09, 1.09], "C": [1.53]}, "height_over_the_clean_face's_outermost_heavy_atom_ang": 3.2, "binding_energy_eV": {"r²SCAN": 288.76, "HSE06": 288.77, "PBEsol": 288.78}, "shifts": [{"from": "free Hf(NEtMe)4's C bonded to 3 H and C", "eV": {"r²SCAN": -1.34, "HSE06": -1.35, "PBEsol": -1.32}, "initial-state_part_in_r²SCAN_eV": -0.58, "final-state_part_in_r²SCAN_eV": -0.76}], "in_r²SCAN": {"bader_charge_without_and_with_the_hole_e": [0.01, -1.1], "species'_gain_of_bader_electrons_with_the_hole": 0.09, "range_of_the_like_atoms'_initial-state_shifts_from_this_one_eV": [0.0, 0.06], "correction_for_the_hole's_images_already_included_eV": 2.61}}, {"line": "O 1s", "atom": "O7", "which_is": "surface O bonded to H and 2 Al, and to Hf of the species", "atoms_like_it_with_itself": 1, "bond_lengths_ang": {"H": [0.98], "Al": [1.83, 2.04], "species Hf": [2.34]}, "hydrogen_bonds": ["donated to O, 2.06 Å from the H", "donated to O, 2.02 Å from the H"], "height_over_the_clean_face's_outermost_heavy_atom_ang": 0.0, "binding_energy_eV": {"r²SCAN": 535.67, "HSE06": 535.61, "PBEsol": 535.64}, "shifts": [{"from": "the substrate's own line", "eV": {"r²SCAN": 1.43, "HSE06": 1.46, "PBEsol": 1.3}, "initial-state_part_in_r²SCAN_eV": 0.96, "final-state_part_in_r²SCAN_eV": 0.47}], "in_r²SCAN": {"bader_charge_without_and_with_the_hole_e": [-1.51, -0.93], "correction_for_the_hole's_images_already_included_eV": 2.3}}, {"line": "O 1s", "atom": "O8", "which_is": "surface O bonded to H and 2 Al, and to Hf of the species", "atoms_like_it_with_itself": 1, "bond_lengths_ang": {"H": [0.98], "Al": [1.88, 1.98], "species Hf": [2.3]}, "hydrogen_bonds": ["donated to O, 1.81 Å from the H"], "height_over_the_clean_face's_outermost_heavy_atom_ang": 0.0, "binding_energy_eV": {"r²SCAN": 535.98, "HSE06": 535.93, "PBEsol": 535.95}, "shifts": [{"from": "the substrate's own line", "eV": {"r²SCAN": 1.74, "HSE06": 1.77, "PBEsol": 1.61}, "initial-state_part_in_r²SCAN_eV": 1.31, "final-state_part_in_r²SCAN_eV": 0.43}], "in_r²SCAN": {"bader_charge_without_and_with_the_hole_e": [-1.49, -0.92], "correction_for_the_hole's_images_already_included_eV": 2.3}}, {"line": "O 1s", "atom": "O9", "which_is": "surface O bonded to 2 Al, and to Hf of the species", "atoms_like_it_with_itself": 1, "bond_lengths_ang": {"Al": [1.79, 1.9], "species Hf": [2.05]}, "hydrogen_bonds": ["accepted from O, 2.16 Å from the H"], "height_over_the_clean_face's_outermost_heavy_atom_ang": 0.0, "binding_energy_eV": {"r²SCAN": 533.53, "HSE06": 533.47, "PBEsol": 533.66}, "shifts": [{"from": "the substrate's own line", "eV": {"r²SCAN": -0.71, "HSE06": -0.68, "PBEsol": -0.68}, "initial-state_part_in_r²SCAN_eV": -0.58, "final-state_part_in_r²SCAN_eV": -0.13}], "in_r²SCAN": {"bader_charge_without_and_with_the_hole_e": [-1.51, -0.88], "correction_for_the_hole's_images_already_included_eV": 2.33}}], "agreement_of_the_functionals": {"shifts_whose_sign_they_agree_on": 10, "shifts_whose_sign_they_disagree_on": 0, "their_mean_span": "0.07 eV, or 5% of the shifts' mean size"}, "clean_face's_top_atoms'_binding_energies_in_r²SCAN_eV": ["O bonded to H and 2 Al, 0.0 Å deep: 535.89", "O bonded to 4 Al, 2.2 Å deep: 534.48"], "structure": {"about": "In Å, with z along the outward normal. The atoms with lines are numbered, and the rest of the species and the slab's nearest atoms follow.", "cell_ang": [[12.576, 0.0, 0.0], [-6.288, 10.891, 0.0], [0.0, 0.0, 22.0]], "atoms": ["Hf1 0.00 0.00 0.00", "O2 0.11 -1.95 0.62", "N3 -1.54 0.70 1.16", "C4 2.89 0.01 1.16", "C5 1.61 1.87 1.98", "C6 -3.90 -0.07 1.54", "O7 1.43 -0.75 -1.69", "O8 -1.10 -1.13 -1.68", "O9 -0.20 1.17 -1.67", "C 2.38 3.10 1.49", "N 1.64 0.74 1.05", "H 1.89 3.51 0.60", "H 3.41 2.84 1.24", "H 2.41 3.88 2.25", "H 2.02 1.55 2.95", "H 0.57 2.15 2.16", "H 3.77 0.59 0.84", "H 2.85 -0.89 0.54", "H 3.07 -0.31 2.20", "C -2.43 -0.09 1.99", "C -1.85 2.11 1.20", "H -3.97 -0.36 0.49", "H -4.34 0.92 1.65", "H -4.49 -0.76 2.14", "H -2.38 0.26 3.04", "H -2.07 -1.12 1.98", "H -1.07 2.68 0.66", "H -1.88 2.49 2.23", "H -2.81 2.36 0.73", "H 0.44 -2.08 1.52", "H -0.73 -2.04 -1.71", "H 2.19 -0.13 -1.73", "Al 0.84 2.35 -2.53", "Al 1.79 -2.29 -2.61", "Al -2.70 -0.74 -2.59", "Al 0.00 -0.16 -3.01", "H 0.66 -3.29 -0.76", "H -1.93 3.69 -0.84", "H -2.35 1.41 -1.67", "H 4.55 -0.56 -0.87", "H -4.36 2.52 -0.86", "H -5.50 0.59 -0.83", "H 2.51 1.88 -0.82", "H 3.49 -2.59 -0.83", "H -3.41 -2.15 -0.84", "H 3.61 4.04 -0.84", "H -1.44 -3.51 -1.48", "H 1.23 4.49 -1.66", "O 1.18 0.93 -3.88", "O -1.60 0.21 -3.86", "O 0.40 -1.80 -3.85", "O -3.09 0.79 -1.72", "O -3.79 -1.87 -1.68", "O 2.90 -1.34 -3.85"]}, "run_times": ["the ground state of a slab in VASP, in PBEsol and then r²SCAN and then HSE06, with its answer to a field (180 atoms): 3,718 s on 16 vCPUs (AMD EPYC).", "a core hole of a slab in VASP, in PBEsol and then r²SCAN and then HSE06, 9 runs (180 atoms): 998 to 2,127 s each on 16 vCPUs (AMD EPYC, Intel Xeon)."]}